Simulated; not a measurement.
{"formula": "Li2EuGeSeS3", "space_group": "Cm", "property": "orbital make-up of the electronic states", "method": {"name": "r²SCAN, with Löwdin's projections of the states", "program": "our DFT code", "known_error": "In our tests on 61 crystals, our DFT code and VASP agreed within 0.05 eV on a centre and 1 point on a share nine times in ten, but another choice of orbitals often changes a share by 10 to 60% of itself, and typically moves a centre by 0.1 eV, or by 0.3 for an early metal's d and 0.7 for a metal's p."}, "notes": ["Our DFT code projects the states on free atoms' orbitals, made orthogonal by Löwdin's method, and our own script averages over energy, so counts and shares are approximate.", "A shell's centre is the mean energy of the middle 80% of its filled states, over all its element's atoms, and its marks are the means around their 10% and 90% points. Its count includes its share of the bonds, so a formally empty shell has one too.", "Energies are from the valence-band top, and states are counted down to −12 eV, or −17 for Eu 5d, Ge 4s, Ge 4p, Se 4p and S 3p. A shell may have gaps between its marks, so its centre is a mean and needn't be a level. Weight in a distant band can pull a mark far out, and the centre too.", "The shares of the highest filled and the lowest empty state are means over any states that are degenerate with them. Those within 0.3 eV can differ, since a flatter band nearby can outweigh that state.", "The rest of the states lies in shells that aren't named, such as most elements' outer s, or in no orbital, as between the atoms. Most metals' empty p shells aren't projected on, so their neighbours' counts and shares take in part of that weight.", "The d shell of Eu is wide enough to take in part of the neighbours' states, so its weight in the filled states can be too high.", "These states are calculated without spin–orbit coupling, which would split Eu 4f and Se 4p.", "The remaining notes are on the crystal's structure and ground state.", "r²SCAN can make the volume of a compound of divalent Eu 5% too small.", "r²SCAN puts europium's filled 4f states too high, so the real gap may be much wider than r²SCAN's.", "r²SCAN can choose the wrong magnetic order, or give one to a crystal that really has none."], "caution": "The crystal's structure or ground state is in some doubt; see the notes after the results.", "structure": {"cell": {"a": 7.789, "b": 9.256, "c": 6.094, "beta": 129.03}, "sites": [["Li", "4b", 0, 0.2418, 0], ["Eu", "2a", 0.4911, 0, 0.5083], ["Ge", "2a", 0.9741, 0, 0.4863], ["Se", "2a", 0.3461, 0, 0.8979], ["S", "2a", 0.9471, 0, 0.1012], ["S", "4b", 0.3159, 0.303, 0.4947]], "relaxed_in": "r²SCAN", "starting_structure": "a calculated one from the Open Quantum Materials Database"}, "values": {"filled_shells": {"Eu 5d": {"electrons_per_atom": 1.3, "centre_eV": null, "lower_mark_eV": null, "upper_mark_eV": -2.8}, "Eu 4f": {"electrons_per_atom": 7.0, "centre_eV": -0.06, "lower_mark_eV": -0.1, "upper_mark_eV": 0.0}, "Ge 4s": {"electrons_per_atom": 1.2, "centre_eV": -11.43, "lower_mark_eV": -15.6, "upper_mark_eV": -8.3}, "Ge 4p": {"electrons_per_atom": 2.2, "centre_eV": null, "lower_mark_eV": null, "upper_mark_eV": -4.4}, "Se 4p": {"electrons_per_atom": 4.7, "centre_eV": -3.66, "lower_mark_eV": -6.1, "upper_mark_eV": -2.5}, "S 3p": {"electrons_per_atom": 4.8, "centre_eV": -4.02, "lower_mark_eV": -6.4, "upper_mark_eV": -2.7}}, "shares_within_0.3_eV_of_the_valence_band_top_percent": {"Eu 4f": 98, "S 3p": 1}, "shares_within_0.3_eV_of_the_conduction_band_bottom_percent": {"Ge 4s": 30, "Eu 5d": 23, "S 3p": 22, "Se 4p": 9, "Eu 4f": 9, "the rest": 8}, "shares_of_the_highest_filled_state_percent": {"Eu 4f": 97, "S 3p": 1, "Eu 5d": 1, "the rest": 1}, "shares_of_the_lowest_empty_state_percent": {"Ge 4s": 28, "Eu 5d": 24, "S 3p": 18, "Eu 4f": 15, "Se 4p": 7, "the rest": 7}}, "ground_state": {"method": "r²SCAN", "program": "our DFT code", "energy_above_hull_meV_per_atom": 4, "magnetic_order": "antiferromagnetic", "kind_of_order_is_decided_in_this_method": false}, "notes_on_the_results": {"notes": ["Part of Eu 5d lies far down, among the s bands, which pull its lower mark down to −14.3 eV, and can pull its centre too, which comes out at −5.79 eV, so neither is given as a value.", "Part of Ge 4p lies far down, among the s bands, which pull its lower mark down to −14.1 eV, and can pull its centre too, which comes out at −7.82 eV, so neither is given as a value.", "The remaining notes are on the crystal's structure and ground state.", "The magnetic order is undecided, since the lowest states are too close to rank with confidence."]}, "run_times": {"this_property": ["Our DFT code, r²SCAN single point with density of states (16 atoms, 100 k-points, 567-point k-mesh for the density of states, spin-polarised): 2.4 min on 16 vCPUs (Intel Xeon)."]}}